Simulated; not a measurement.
{"formula": "Li2PbGeSe4", "space_group": "Cm", "property": "refractive index and optical absorption", "method": {"name": "r²SCAN by independent particles, moved to HSE06's gap, without excitons, local fields, phonons or spin–orbit coupling", "program": "dft", "known_error": "In our tests on 54 crystals with direct gaps over 1.2 eV, it missed the refractive index measured below the gap by 3% on average, while Abbe numbers were about a quarter too high, and absorption near the edge was often only half the measured."}, "notes": ["If p, d or f levels of Pb form a band edge, spin–orbit coupling mixes them, which can brighten a weak or forbidden transition, though not one that parity forbids, and can shrink the spread between polarisations.", "The onsets share the error of HSE06's gap. In our tests on 56 compounds of Tl, Pb or Bi, HSE06 without spin–orbit coupling missed the measured gap by 0.5 eV on average, and was usually too wide.", "Coordinates of k are in the reciprocal axes of the conventional cell.", "The remaining notes are on the crystal's structure and ground state.", "Without spin–orbit coupling, the gap in r²SCAN of a compound of Pb, Bi or Po can be far wider than the real one, as it is in PbTe and Bi₂Te₃.", "With spin–orbit coupling a gap in r²SCAN is usually too narrow, so it needn't be nearer the real one than the gap without."], "caution": "Some of these results are doubtful; see the notes after them.", "values": {"refractive_index_at_long_wavelengths": 2.7, "electronic_permittivity": 7.3, "refractive_index_at_589_nm": 3.02, "refractive_index_at_589_nm_by_polarisation": {"at 53° from c": 2.95, "at 14° from a": 3.0, "along b": 3.11}, "birefringence_at_long_wavelengths": 0.085, "birefringence_at_589_nm": 0.157, "abbe_number": null, "onset_of_direct_absorption_at_1_per_μm_eV": 2.7, "onset_above_band_gap_eV": 0.34, "onset_of_direct_absorption_at_10_per_μm_eV": 2.89, "direct_absorption_at_589_nm_per_μm": 0, "efficiency_of_an_ideal_solar_cell_0.5_μm_thick_by_direct_absorption_percent": 7.6}, "structure": {"cell": {"a": 8.241, "b": 9.706, "c": 6.35, "beta": 129.83}, "sites": [["Li", "4b", 0, 0.2494, 0], ["Pb", "2a", 0.0315, 0, 0.5395], ["Ge", "2a", 0.4948, 0, 0.4884], ["Se", "2a", 0.1362, 0, 0.0839], ["Se", "2a", 0.5135, 0, 0.8754], ["Se", "4b", 0.1625, 0.3003, 0.5002]], "relaxed_in": "r²SCAN", "starting_structure": "a calculated one from the Open Quantum Materials Database"}, "ground_state": {"method": "r²SCAN", "program": "dft", "energy_above_hull_meV_per_atom": 0, "magnetic_order": "none"}, "notes_on_the_results": {"notes": ["Every transition is moved up by 0.52 eV, which makes the least direct gap 2.58 eV, as in HSE06. The band gap in HSE06 is 2.36 eV, and without phonons nothing is absorbed between the two.", "The transition across r²SCAN's least direct gap, at the zone-boundary point k = (1, 0, −0.5), is forbidden or nearly so: its Kane energy 2|p|²/m is under 0.01 eV. The first transition at that point whose mean Kane energy is 1 eV or more lies 0.95 eV higher.", "Some polarisation reaches 1 per μm at 2.69 eV, and at 2.79 eV all of them do, a spread of 0.10 eV. The first polarisation lies along b and the last nearly perpendicular to the bc plane, 90° apart.", "Up to 10 eV, the mean ε₂, smoothed by 0.1 eV, has peaks of 11 at 4.4 eV and 8.2 at 6.8 eV.", "The mean index rises by 0.3715 from 656 to 486 nm, for an Abbe number of 5.4, which doesn't count, since the crystal absorbs at or near those wavelengths.", "Sunlight (AM1.5G) offers 8.0 mA/cm² above the band gap of 2.36 eV, of which a film 500 nm thick on a mirror, with no reflection at its front, absorbs 4.0 by direct transitions. With only the radiative loss of a perfect absorber with that gap, a film's efficiency would be 7.6%.", "Spin–orbit coupling, which is left out, narrows the least direct gap by 0.74 eV, and may move the onsets by as much. The absorption at 589 nm could then be much stronger. A solar cell's efficiency could be far from this one."]}, "run_times": {"this_property": ["HSE06 single point with band energies (8 atoms, 60 k-points, bands at 8 k-points): 25 s on 16 vCPUs (Intel Xeon).", "r²SCAN single point with independent-particle optics (8 atoms, 90 k-points, 86 bands, k·p interpolation between the k-points): 76 s on 4 vCPUs (Intel Xeon).", "r²SCAN single point with independent-particle optics (8 atoms, 90 k-points, 1 k-point for the optics, 15 empty bands): 29 s on 4 vCPUs (Intel Xeon).", "Together these used 14 vCPU-minutes."]}}